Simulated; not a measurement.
{"formula": "Sr12Ag6In", "space_group": "Im-3", "property": "relaxed structure and formation energy", "method": {"name": "r²SCAN", "program": "dft", "known_error": "On alloys and other crystals with few anions or none in our tests, it missed measured formation enthalpies by 0.05 eV per atom and volumes by 1.5% on average. Its competing phases and elements may have used any of our builds. Put on one zero, their energies agreed within 0.13 meV per atom in nine of ten, but about one magnetic run in fifty ended in another state."}, "notes": ["A learned potential took the relaxation's first steps, and DFT finished it. No distortion of lower symmetry was looked for, except any that an order of spins or orbitals brings, so the crystal may be unstable against one.", "The hull is built from a list of measured and predicted phases of these elements, in the same method. Most of those were relaxed by a learned potential and then loosely by DFT, which in a few left the potential's cell as it was.", "In our tests the cohesive energies of 22 transition metals missed by 0.4 eV per atom on average, and a compound carries its elements' errors in proportion.", "The states at the Fermi level are averaged over about 0.1 eV.", "The formation energy is relative to fcc Sr (ferromagnetic in r²SCAN, unlike the real metal; the moments lower that metal by about 8 meV per Sr atom), fcc Ag and tetragonal In.", "Our list of phases has no other structure of this formula, so none was compared."], "values": {"formation_energy_eV_per_atom": -0.222, "energy_above_hull_meV_per_atom": 39, "cohesive_energy_eV_per_atom": 2.39, "band_gap_eV": 0.0, "states_at_fermi_level_per_eV_per_atom": 0.77, "unenhanced_sommerfeld_coefficient_mJ_per_K2_per_mol_of_atoms": 1.82, "density_g_per_cm3": 4.24, "volume_Å3_per_atom": 37.41, "magnetic_order": "none", "dimensions_of_bonding": 3, "is_polar": false, "nearest_neighbours_Å": {"Ag–Ag": 2.77, "Sr–Ag": 3.18, "Sr–In": 3.9}, "neighbours": {"Sr": "4 Ag (1 at 3.18, 2 at 3.37 and 1 at 4.08 Å), 1 In at 3.90 Å and 5 Sr (1 at 4.07 and 4 at 4.10 Å)", "Ag": "1 Ag at 2.77 Å and 8 Sr (2 at 3.18, 4 at 3.37 and 2 at 4.08 Å)", "In": "12 Sr at 3.90 Å [icosahedron]"}, "lowest_mixture_of_other_formulas": [{"formula": "Sr5Ag2In", "space_group": "I4/mcm", "share_of_atoms": 0.421, "formation_energy_eV_per_atom": -0.326, "structure_is_from": "Alexandria"}, {"formula": "Sr3Ag2", "space_group": "R-3", "share_of_atoms": 0.395, "formation_energy_eV_per_atom": -0.236, "structure_is_from": "the Materials Project"}, {"formula": "Sr5Ag2", "space_group": "C2/c", "share_of_atoms": 0.184, "formation_energy_eV_per_atom": -0.168, "structure_is_from": "Alexandria"}], "energy_above_that_mixture_meV_per_atom": 39}, "structure": {"cell": {"a": 11.244}, "sites": [["Sr", "24g", 0, 0.1811, 0.2955], ["Ag", "12e", 0.1232, 0, 0.5], ["In", "2a", 0, 0, 0]], "relaxed_in": "r²SCAN", "before_relaxation": {"source": "a calculated one from the Alexandria database", "space_group": "Im-3", "cell": {"a": 11.274}, "sites": [["Sr", "24g", 0, 0.1814, 0.2939], ["Ag", "12e", 0.1249, 0, 0.5], ["In", "2a", 0, 0, 0]]}}, "notes_on_the_results": {"notes": ["No lower state came from starting with parallel spins. The first, coarse run had moments, which died in the relaxation."]}, "run_times": {"relaxation_and_ground_state": ["The learned potential PET-MAD, first guess at the structure, which DFT may not use (19 atoms): 12 s on 4 vCPUs (Intel Xeon).", "r²SCAN single point, 2 runs (19 atoms): 14 s (4×4×4 k-mesh, light settings) and 56 s (3×3×3 k-mesh, spin-polarised) on 4 vCPUs (Intel Xeon).", "r²SCAN single point, 2 runs (19 atoms, 4×4×4 k-mesh, spin-polarised, light settings): 10 to 31 s each on 16 vCPUs.", "r²SCAN relaxation, 3 runs (19 atoms): from 15 s (5×5×5 k-mesh, 2 steps) to 73 s (4×4×4 k-mesh, spin-polarised, 4 steps) on 16 vCPUs (Intel Xeon), summing to 2.3 min.", "r²SCAN single point with band energies (19 atoms, 4×4×4 k-mesh, bands at 38 k-points): 46 s on 16 vCPUs (Intel Xeon).", "Together these used 66 vCPU-minutes."]}}